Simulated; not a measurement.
{"formula": "Ca3Hf2ZrP6", "space_group": "C2/m", "property": "orbital make-up of the electronic states", "method": {"name": "r²SCAN, with Löwdin's projections of the states", "program": "our DFT code", "known_error": "In our tests on 61 crystals, our DFT code and VASP agreed within 0.05 eV on a centre and 1 point on a share nine times in ten, but another choice of orbitals often changes a share by 10 to 60% of itself, and typically moves a centre by 0.1 eV, or by 0.3 for an early metal's d and 0.7 for a metal's p."}, "notes": ["Our DFT code projects the states on free atoms' orbitals, made orthogonal by Löwdin's method, and our own script averages over energy, so counts and shares are approximate.", "A shell's centre is the mean energy of the middle 80% of its filled states, over all its element's atoms, and its marks are the means around their 10% and 90% points. Its count includes its share of the bonds, so a formally empty shell has one too.", "Energies are from the Fermi level, and states are counted down to −17 eV. A shell may have gaps between its marks, so its centre is a mean and needn't be a level. Weight in a distant band can pull a mark far out, and the centre too.", "Densities of states are of both spins, and are converged to about 5%, except beside narrow peaks and in dips. Those at the Fermi level are averaged over about 0.1 eV, so beside a steep edge they take in its tail.", "The rest of the states lies in shells that aren't named, such as most elements' outer s, or in no orbital, as between the atoms. Most metals' empty p shells aren't projected on, so their neighbours' counts and shares take in part of that weight.", "The empty d shell of Ca is projected on for the shares, and not for the counts.", "The d shell of Ca is wide enough to take in part of the neighbours' states, so its weight at the Fermi level can be too high.", "These states are calculated without spin–orbit coupling, which would split Hf 5d."], "structure": {"cell": {"a": 6.655, "b": 11.525, "c": 6.954, "beta": 108.6}, "sites": [["Ca", "2a", 0, 0, 0], ["Ca", "4g", 0, 0.3341, 0], ["Hf", "4h", 0, 0.1668, 0.5], ["Zr", "2d", 0, 0.5, 0.5], ["P", "4i", 0.2385, 0, 0.7224], ["P", "8j", 0.2422, 0.3322, 0.7227]], "relaxed_in": "r²SCAN", "starting_structure": "a calculated one from the Alexandria database"}, "values": {"filled_shells": {"Hf 5d": {"electrons_per_atom": 2.8, "centre_eV": null, "lower_mark_eV": null, "upper_mark_eV": -1.6}, "Zr 4d": {"electrons_per_atom": 2.8, "centre_eV": null, "lower_mark_eV": null, "upper_mark_eV": -1.5}, "P 3p": {"electrons_per_atom": 4.3, "centre_eV": -2.51, "lower_mark_eV": -4.1, "upper_mark_eV": -1.1}}, "states_at_the_fermi_level_per_eV_per_atom": 0.11, "mean_states_per_eV_per_atom_in_ranges_from_the_fermi_level": {"−1.5 to 0 eV": 0.38, "−0.3 to 0 eV": 0.1, "0 to 0.3 eV": 0.11, "0 to 1.5 eV": 0.28}, "shares_at_the_fermi_level_percent": {"P 3p": 44, "Hf 5d": 21, "Ca 3d": 17, "Zr 4d": 14, "the rest": 5}, "states_at_the_fermi_level_per_eV_per_atom_of_its_element": {"Ca 3d": 0.071, "Hf 5d": 0.13, "Zr 4d": 0.17, "P 3p": 0.093}}, "ground_state": {"method": "r²SCAN", "program": "our DFT code", "energy_above_hull_meV_per_atom": 0, "magnetic_order": "none"}, "notes_on_the_results": {"notes": ["Part of Hf 5d lies far down, among the s bands, which pull its lower mark down to −9.2 eV, and can pull its centre too, which comes out at −3.40 eV, so neither is given as a value.", "Part of Zr 4d lies far down, among the s bands, which pull its lower mark down to −8.2 eV, and can pull its centre too, which comes out at −3.13 eV, so neither is given as a value.", "Within 1.5 eV of the Fermi level the density of states, per eV and atom and averaged over about 0.1 eV, is highest (0.74) at −1.25 eV. Within 1.5 eV of the Fermi level it is lowest (0.098) at −0.05 eV."]}, "run_times": {"this_property": ["Our DFT code, r²SCAN single point with density of states, 2 runs (12 atoms, 294 k-points, 1,440-point k-mesh for the density of states): 48 to 58 s each on 16 vCPUs (AMD EPYC).", "Of these, the runs added for the analysis of the shells (methods run: r²SCAN) used 13 vCPU-minutes.", "Of these, the runs added for the analysis of the Fermi level (methods run: r²SCAN) used 15 vCPU-minutes.", "A calculation may also rest on runs that weren't added for it."]}}